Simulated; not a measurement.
{"formula": "Cs2AgBiCl6", "space_group": "Fm-3m", "property": "an insulator's gap by GW with its levels iterated, and r²SCAN's screening held", "method": {"name": "evGW₀, starting from the crystal as relaxed in r²SCAN+rVV10", "program": "VASP 6.6.1; our DFT code", "as_run": ["evGW₀, by VASP on top of our DFT code's G₀W₀, on the structure that r²SCAN+rVV10 relaxed in our DFT code, without spin–orbit coupling or phonons. The levels in G are iterated, while the orbitals and the screening stay r²SCAN's."], "by_quantity": ["band gap, least direct gap: evGW₀"], "in_general": "The quasiparticle levels are put back into the Green's function until they reproduce themselves, while the orbitals and the screening stay r²SCAN's. That suits s and p semiconductors, and fails where r²SCAN's bands are poor. Spin–orbit coupling and phonons are left out. On nine simple solids it missed measured gaps, with phonons' effect removed, by 0.1 eV on average and 0.4 at worst. Those tests extrapolated the basis, where this calculation takes our DFT code's correction for it, and their errors needn't hold where compact d or f levels form a band edge. Our DFT code calculates the first step and VASP the further cycles. Our own scripts extrapolate the first step in k-points, apply our DFT code's correction for the incomplete basis, add the cycles' change, and interpolate onto denser bands."}, "notes": ["evGW₀, by VASP on top of our DFT code's G₀W₀, on the structure that r²SCAN+rVV10 relaxed in our DFT code, without spin–orbit coupling or phonons. The levels in G are iterated, while the orbitals and the screening stay r²SCAN's."], "caution": "Some of these results are doubtful; see the notes after them.", "values": {"band_gap_by_evGW₀_in_eV": 3.94, "least_direct_gap_by_evGW₀_in_eV": 4.95}, "structure": {"cell": {"a": 10.719}, "sites": [["Cs", "8c", 0.25, 0.25, 0.25], ["Ag", "4a", 0, 0, 0], ["Bi", "4b", 0.5, 0.5, 0.5], ["Cl", "24e", 0.2486, 0, 0]], "relaxed_in": "r²SCAN+rVV10", "starting_structure": "a measured one from the Crystallography Open Database"}, "notes_on_the_results": {"notes": ["Band gap by evGW₀: 3.94 eV, indirect, from X to L. The least direct gap is 4.95 eV, at a point near k = (0.78, 0.44, 0.22). Here k is in the reciprocal axes of the conventional cell.", "Between the two edge states r²SCAN gives a gap of 2.15 eV, one step of GW from it gives 3.67 and evGW₀ gives 3.94.", "One step keeps only the share Z of the correction, 0.77 at the top and 0.81 at the bottom.", "Convergence: the first step is our DFT code's, extrapolated in its k-mesh, and with that program's own correction for its incomplete basis, which VASP's cycles lack. What the cycles add to it is VASP's, on 8 k-points with the screening cut off at 100 eV. The numerical error is about ±0.29 eV, its largest part from the first step. That error's share from the basis isn't measured for this crystal, but is taken as 40% of G₀W₀'s correction for it, and at least 0.25 eV, with more for the cycles.", "The compact d levels of Ag converge very slowly with the basis in GW, so where they form a band edge, the gap rests on our DFT code's correction for that basis, and may be off by a few tenths of an eV. Spin–orbit coupling on Bi can narrow the gap by tenths of an eV or more where its p or d states form a band edge, above all a degenerate one."], "on_the_method": {"caveats": ["The compact d levels of Ag converge very slowly with the basis in GW, so where they form a band edge, the gap rests on our DFT code's correction for that basis, and may be off by a few tenths of an eV.", "The numerical error is about ±0.29 eV, its largest part from the first step. That error's share from the basis isn't measured for this crystal, but is taken as 40% of G₀W₀'s correction for it, and at least 0.25 eV, with more for the cycles."], "uncertainty_of_the_calculation": {"band gap": "0.29 eV"}}}, "run_times": {"this_calculation": ["Our DFT code, G₀W₀@r²SCAN quasiparticle energies with their ground state, 2 runs (10 atoms, 746 bands, 100 eV screening cutoff): 53 s (2×2×2 k-mesh) and 62 s (16 k-points) on 4 vCPUs (AMD EPYC).", "Our DFT code, G₀W₀@r²SCAN quasiparticle energies without the basis correction, with their ground state (10 atoms, 16 k-points, 746 bands, 100 eV screening cutoff): 63 s on 4 vCPUs (Intel Xeon).", "Our DFT code, G₀W₀@r²SCAN quasiparticle energies with the basis correction, with their ground state (10 atoms, 16 k-points, 420 bands, 101 eV screening cutoff): 55 s on 4 vCPUs (Intel Xeon).", "Our DFT code, r²SCAN+rVV10 single point with band energies (10 atoms, 3×3×3 k-mesh, bands at 1 k-point): 6 s on 4 vCPUs (AMD EPYC)."]}}